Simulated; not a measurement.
{"formula": "Zn2P2O7", "space_group": "C2/m", "property": "point defect", "of": {"defect": "interstitial H"}, "method": {"name": "HSE06 supercell at one k-point, with the atoms held where r²SCAN left them after a search in PBEsol, and corrected for its size", "program": "VASP 6.6.1, with our DFT code for the band gap and the permittivities, and pydefect 0.10.1 for the correction", "known_error": "Hydrogen's levels were 0.09 eV from measured ones on average in eight semiconductors, though in wide gaps it came out deep where a shallow state is also seen."}, "notes": ["Charges from +1 to −1 were calculated, in a supercell of 88 atoms whose images lie 9.7 Å apart. There, at one k-point, VASP relaxed twelve defect structures with PBEsol, and then, with r²SCAN, the best at each charge that the defect held. A relaxation stops, often at its first step in the second functional, once it is predicted to gain under 4 meV more in the first or 8 meV in the second, and that gain is counted. One that runs out of steps may have up to 50 meV left. The size correction (after Kumagai and Oba) uses a static permittivity of 8 to 27 by axis.", "Only a few of its possible places were calculated, so a lower one may have been missed. Only the nearest neighbours are listed, so longer bonds may be left out.", "The remaining notes are on the crystal's structure and ground state.", "A real form can lie above another if it is made at high pressure or temperature. DFT can also misrank two forms, as r²SCAN puts rutile above anatase, and hcp Co above bcc.", "The gap in r²SCAN is typically 20 to 30% too narrow, by our tests."], "caution": "Some of these results are doubtful; see the notes after them.", "values": {"host_band_gap_eV": 5.93, "stable_charges": [1, -1], "transition_levels": [{"charges": "+1/-1", "above_valence_band_eV": 4.06, "below_conduction_band_eV": 1.87}]}, "structure": {"cell": {"a": 6.563, "b": 8.263, "c": 4.513, "beta": 104.86}, "sites": [["Zn", "4g", 0, 0.3094, 0], ["P", "4i", 0.2157, 0, 0.4071], ["O", "2c", 0, 0, 0.5], ["O", "4i", 0.382, 0, 0.7136], ["O", "8j", 0.2224, 0.153, 0.222]], "relaxed_in": "r²SCAN", "starting_structure": "a calculated one from the Materials Project"}, "ground_state": {"method": "r²SCAN", "program": "our DFT code", "energy_above_hull_meV_per_atom": 10, "magnetic_order": "none"}, "notes_on_the_results": {"notes": ["VASP then ran HSE06 on four of the defect's structures and on the perfect cell, with the atoms held. Those are the states that were stable in r²SCAN or might become so, and the hybrid hasn't tested any other charge. The valence-band top is the perfect cell's highest level, moved by r²SCAN's step from its k-point to the true top, and the gap of 5.9 eV is HSE06's by our DFT code.", "As the Fermi level rises through the gap, the defect's charge goes from +1 to −1. (+1/−1) lies 4.06 eV above the valence-band top and 1.87 eV below the conduction-band bottom. It takes more than one electron at once (negative U), and there the charge 0 lies 1.83 eV higher by a hydrogen-like estimate.", "Counting from the valence-band top, the study from r²SCAN's energies, in the same gap, has (+1/−1) at 3.93 eV.", "At a charge of +1, it has 2 O at 1.16 to 1.25 Å. At a charge of −1, it has 1 P at 1.38 Å, and one O atom has moved 1.1 Å away from it.", "HSE06 often makes so wide a gap too narrow, by a few tenths of an eV or, in the widest, by over 2 eV, so levels may lie further from one edge or both than is given, and one just inside the true gap may be missed.", "The remaining notes are on the crystal's structure and ground state.", "The crystal lies 10 meV per atom above another structure of this formula, one from the Materials Project in space group Pbcm."]}, "run_times": {"this_property": ["Our DFT code, r²SCAN single point (11 atoms, 80 k-points): 6 s on 4 vCPUs (Intel Xeon).", "Our DFT code, HSE06 single point with band energies (11 atoms, 48 k-points, bands at 1 k-point): 12 s on 16 vCPUs (Intel Xeon).", "Our DFT code, r²SCAN single point with band energies (11 atoms, 192 k-points, bands at 4 k-points): 8 s on 4 vCPUs (Intel Xeon).", "Our DFT code, r²SCAN DFPT Γ-point phonons, permittivity and Born charges with their ground state (11 atoms, 80 k-points): 1.7 min on 16 vCPUs (Intel Xeon).", "pydefect, finite-size charge corrections, 17 runs: 2 to 4 s each on 4 vCPUs (Intel Xeon), summing to 44 s.", "Its runs, timed or not, include those on the perfect crystal, and the semilocal search for the defect's structures."]}}